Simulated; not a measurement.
{"material": "amorphous SiO₂/largely crystalline HfO₂ with an oxide layer of 50% Nb and 50% Ti", "family": "dipole layers between amorphous silica and largely crystalline hafnia", "design": {"dopant": "Nb", "codopant": "Ti", "share": 50}, "added_cations_1e14_per_cm2": {"Nb": 3.63, "Ti": 3.63}, "method": "Learned potentials made this structure. NEP89 quenched the two films, and PET-MAD relaxed them, and then, with every mass set to 25 u, melted the middle of the stack at 5000 K, held it at 3200 K for 4.5 ps, cooled it to 1400 K in 9 ps and then to 100 K, and relaxed it. r²SCAN at 500 eV (PAW, Γ point, dipole correction) then relaxed it for up to 12 steps, towards 0.12 eV/Å. Atoms tagged 0 stayed where the potentials put them, and those tagged 2 moved as one body. The undoped stacks' and crystalline oxides' values were calculated beforehand in the DFT code, with the same PAW files. A threshold shift is the vacuum step of a blank, which is the same stack with a layer of HfO₂, less this stack's.", "check_against_measurements": "This method missed its check: for six elements, differences between mean shifts were 0.32 V off, where 0.25 was allowed and predicting no change gives 0.44. That supports a large change's direction, and not its size. The other quantities are unchecked. No measured shift was compared for Nb. Measured with Ti alone, in other stacks: about +0.25 V for 1 nm of its oxide (Maeng et al., Applied Physics Letters 96, 082905, 2010).", "limits": "There is no silicon channel, gate metal or fixed charge, and the layer was put at the interface by hand. The potentials have no explicit long-range electrostatics. PET-MAD's energies favour large dipoles more than r²SCAN's do, so it probably exaggerates differences between layers. The slab's free faces can set its gap. The melt's height is fixed by an assumed volume for each oxide, which the added thickness mostly repeats.", "note": "This is one small glass. Its step scatters from glass to glass by 0.6 to 1.2 V, depending on the layer, so only the mean of many is a prediction. A state's shares are as the DFT code divides it among the atoms, and another division would give other shares.", "zero_of_the_shifts": "The blank only adds HfO₂ to HfO₂, which should shift nothing, yet its vacuum step lies 0.26 ± 0.05 V from that of the stack with no layer, for an unknown cause. So the zero of these shifts is unsure by about that much, and those from the blank were mostly more negative than the measured ones. This layer's mean shift is negative from the blank and positive from the stack with no layer, so the calculation doesn't show which way it moves a threshold.", "threshold_shift_of_all_cells_V": {"mean": -0.101, "standard_error": 0.06, "cells": 127, "mean_from_the_stack_with_no_layer": 0.162}, "r2SCAN": {"vacuum_step_hafnia_less_silica_eV": -0.791, "slab_gap_eV": 2.893, "highest_filled_state_shares": {"O": 0.95, "Si": 0.0, "Hf": 0.05, "Nb": 0.0, "Ti": 0.0}, "lowest_empty_state_shares": {"O": 0.22, "Si": 0.0, "Hf": 0.01, "Nb": 0.2, "Ti": 0.56}, "threshold_shift_V": -0.005, "largest_force_left_eV_per_angstrom": 0.084, "dopants": {"Nb": {"effective_coordination_number": 4.68, "oxygen_bond_angstrom": 1.908, "share_of_its_oxygens_on_Si": 0.2, "share_of_its_oxygens_on_Hf": 0.7}, "Ti": {"effective_coordination_number": 4.49, "oxygen_bond_angstrom": 1.872, "share_of_its_oxygens_on_Si": 0.28, "share_of_its_oxygens_on_Hf": 0.61}}, "Si_O_Si_bridges": 43, "oxygens_on_one_Si": 10, "O_O_bonds": 0}, "structure_from_the_learned_potentials": {"cell_angstrom": [10.5, 10.5, 29.0], "elements": "O Si O O Si O O O Si O O O Si Si O O Si O O Si Si Si O O O O O O O Si Si O O Si O Si Si O Si O O O O O O O Si O O Si O Si O Si O Si O O O Si O O O Si O O Si Si O O O O O O Hf O O Hf O Hf O Hf O O Hf O O O O O O Hf O O Hf Hf O O Hf O Hf O O O O O O Hf Hf Hf O Hf O Hf Hf O Hf O O O O Hf O O O Hf Hf O O Hf O O O Hf O O Hf O O O Hf O O O Nb O Ti O O Nb O O Ti O Ti O O Ti O O Nb O Nb O O O O O O O", "tags": "11101001111001111000000001101101110011010000100011111010011010010000101122212222121121212211212111112211211111222112112211221221122212111222122111111111111111111111111111", "positions_angstrom": [[10.048, 7.364, 12.114], [9.164, 8.66, 11.954], [5.867, 6.044, 8.997], [5.727, 4.44, 7.124], [3.61, 7.75, 12.316], [9.86, 3.636, 5.724], [4.069, 10.345, 7.462], [7.259, 7.731, 10.023], [0.971, 2.611, 11.523], [6.896, 3.829, 9.48], [5.197, 7.488, 11.97], [3.89, 1.062, 5.12], [5.192, 7.603, 5.908], [5.912, 0.889, 10.702], [0.681, 6.348, 10.08], [3.13, 5.975, 9.078], [1.72, 6.805, 8.978], [2.062, 2.992, 5.473], [9.553, 6.292, 5.882], [6.739, 4.906, 8.281], [4.602, 10.347, 5.917], [10.162, 10.208, 6.35], [0.714, 2.523, 7.66], [4.682, 3.587, 5.036], [3.867, 2.398, 7.379], [7.607, 8.432, 12.418], [2.472, 2.363, 12.073], [0.279, 1.008, 5.552], [8.917, 2.29, 8.982], [8.391, 8.553, 9.188], [3.622, 2.554, 5.759], [1.992, 8.431, 9.079], [4.841, 1.475, 11.726], [6.422, 8.311, 11.308], [6.201, 0.14, 6.085], [4.479, 6.776, 8.752], [3.207, 9.223, 9.854], [0.659, 1.806, 10.119], [4.22, 1.172, 8.404], [3.293, 0.364, 9.593], [7.399, 4.626, 5.148], [4.439, 8.884, 5.21], [8.222, 4.952, 7.595], [5.248, 6.187, 5.113], [5.587, 1.401, 9.18], [1.017, 6.368, 7.589], [5.783, 4.693, 5.531], [9.318, 7.638, 8.218], [4.486, 2.248, 14.086], [9.054, 3.039, 12.873], [3.064, 9.049, 11.47], [3.683, 1.612, 12.807], [9.582, 9.838, 13.03], [8.778, 4.847, 6.048], [5.972, 9.825, 10.948], [7.301, 9.563, 6.588], [8.658, 9.953, 5.809], [10.374, 2.092, 12.646], [0.793, 4.22, 11.632], [10.303, 7.266, 6.973], [7.354, 1.544, 10.917], [10.142, 0.188, 7.904], [4.367, 7.405, 7.278], [7.958, 2.843, 10.16], [7.586, 9.566, 8.19], [0.325, 8.695, 6.32], [10.347, 1.604, 8.671], [0.586, 2.57, 6.045], [8.598, 3.628, 11.435], [6.732, 8.081, 6.185], [9.226, 9.262, 10.41], [4.485, 8.218, 9.555], [8.762, 9.496, 21.95], [5.263, 6.773, 22.149], [1.763, 8.247, 23.535], [9.237, 7.727, 19.117], [3.504, 1.851, 23.958], [0.009, 0.41, 22.428], [5.256, 4.243, 21.952], [0.009, 5.659, 22.436], [0.813, 6.247, 13.938], [5.265, 8.246, 23.539], [3.809, 6.98, 16.536], [1.948, 4.886, 18.176], [7.01, 0.409, 22.436], [1.927, 1.349, 16.064], [7.008, 1.848, 23.964], [7.05, 0.353, 20.215], [0.013, 9.542, 23.902], [1.76, 6.772, 22.147], [6.686, 5.632, 20.246], [1.861, 3.854, 19.944], [1.759, 1.523, 22.143], [4.797, 5.449, 18.134], [8.757, 2.995, 23.54], [1.842, 9.508, 19.762], [3.556, 0.018, 20.278], [8.933, 2.415, 18.096], [7.155, 1.352, 18.19], [6.689, 7.429, 17.516], [1.757, 2.994, 23.536], [7.016, 9.542, 23.912], [8.828, 10.475, 18.113], [1.534, 7.075, 17.19], [3.512, 7.103, 23.958], [6.772, 1.945, 16.278], [5.956, 10.136, 17.959], [5.135, 4.219, 19.789], [2.087, 3.303, 16.81], [5.625, 6.101, 16.251], [0.009, 1.848, 23.96], [3.51, 5.659, 22.434], [8.762, 6.773, 22.148], [8.702, 4.056, 17.017], [0.083, 6.338, 18.52], [8.759, 1.526, 22.146], [0.02, 1.085, 17.499], [1.553, 7.545, 19.509], [3.515, 9.545, 23.91], [0.014, 7.1, 23.963], [3.6, 2.976, 19.953], [8.709, 9.53, 19.865], [5.268, 9.493, 21.954], [5.26, 1.522, 22.15], [1.186, 2.477, 18.528], [8.764, 8.246, 23.536], [7.01, 5.658, 22.437], [0.284, 5.283, 20.197], [8.664, 5.353, 18.482], [3.51, 0.409, 22.433], [7.0, 4.291, 23.913], [1.766, 9.494, 21.949], [6.959, 8.302, 20.051], [5.257, 2.997, 23.538], [2.988, 0.305, 13.486], [0.033, 10.39, 20.315], [5.322, 9.558, 19.806], [8.751, 4.245, 21.955], [7.014, 7.099, 23.964], [1.757, 4.244, 21.953], [2.202, 7.025, 15.224], [0.002, 4.291, 23.909], [3.506, 4.294, 23.91], [6.334, 2.913, 18.978], [8.649, 0.333, 14.309], [9.834, 0.652, 15.602], [0.88, 6.061, 11.843], [4.104, 2.932, 16.8], [5.952, 7.714, 15.133], [5.391, 3.091, 15.525], [0.044, 3.232, 16.19], [7.302, 9.956, 15.22], [7.469, 6.785, 19.07], [2.045, 4.788, 15.469], [0.18, 4.855, 14.968], [3.983, 8.232, 19.04], [9.281, 4.233, 13.926], [6.032, 9.084, 16.226], [3.361, 5.56, 20.222], [1.462, 8.956, 15.3], [3.139, 6.666, 18.408], [4.343, 9.873, 15.918], [2.668, 10.306, 15.262], [2.66, 6.494, 11.9], [1.296, 10.15, 18.002], [3.412, 7.927, 13.902], [9.915, 5.687, 16.382], [8.01, 1.984, 13.601], [6.927, 4.486, 16.258], [4.916, 4.797, 14.891]]}, "structure_after_r2SCAN": {"cell_angstrom": [10.5, 10.5, 29.0], "elements": "O Si O O Si O O O Si O O O Si Si O O Si O O Si Si Si O O O O O O O Si Si O O Si O Si Si O Si O O O O O O O Si O O Si O Si O Si O Si O O O Si O O O Si O O Si Si O O O O O O Hf O O Hf O Hf O Hf O O Hf O O O O O O Hf O O Hf Hf O O Hf O Hf O O O O O O Hf Hf Hf O Hf O Hf Hf O Hf O O O O Hf O O O Hf Hf O O Hf O O O Hf O O Hf O O O Hf O O O Nb O Ti O O Nb O O Ti O Ti O O Ti O O Nb O Nb O O O O O O O", "tags": "11101001111001111000000001101101110011010000100011111010011010010000101122212222121121212211212111112211211111222112112211221221122212111222122111111111111111111111111111", "positions_angstrom": [[10.092, 7.352, 12.159], [9.23, 8.664, 11.964], [5.874, 6.053, 8.986], [5.727, 4.44, 7.124], [3.678, 7.756, 12.325], [9.86, 3.636, 5.724], [4.069, 10.345, 7.462], [7.3, 7.714, 10.03], [1.045, 2.612, 11.501], [6.925, 3.855, 9.505], [5.259, 7.496, 11.964], [3.89, 1.062, 5.12], [5.192, 7.603, 5.908], [5.946, 0.885, 10.707], [0.686, 6.346, 10.1], [3.13, 5.97, 9.066], [1.718, 6.799, 8.989], [2.062, 2.992, 5.473], [9.553, 6.292, 5.882], [6.739, 4.906, 8.281], [4.602, 10.347, 5.917], [10.162, 10.208, 6.35], [0.714, 2.523, 7.66], [4.682, 3.587, 5.036], [3.867, 2.398, 7.379], [7.67, 8.459, 12.422], [2.554, 2.343, 12.016], [0.279, 1.008, 5.552], [8.924, 2.299, 8.98], [8.408, 8.558, 9.191], [3.622, 2.554, 5.759], [1.991, 8.424, 9.116], [4.921, 1.415, 11.804], [6.486, 8.316, 11.315], [6.201, 0.14, 6.085], [4.479, 6.776, 8.752], [3.214, 9.22, 9.877], [0.672, 1.803, 10.113], [4.22, 1.172, 8.404], [3.297, 0.356, 9.591], [7.399, 4.626, 5.148], [4.439, 8.884, 5.21], [8.222, 4.952, 7.595], [5.248, 6.187, 5.113], [5.575, 1.417, 9.199], [1.017, 6.368, 7.589], [5.783, 4.693, 5.531], [9.318, 7.638, 8.218], [4.468, 2.316, 14.121], [9.166, 3.064, 12.897], [3.121, 9.066, 11.5], [3.729, 1.624, 12.837], [9.69, 9.854, 13.011], [8.778, 4.847, 6.048], [6.039, 9.817, 10.902], [7.301, 9.563, 6.588], [8.658, 9.953, 5.809], [10.475, 2.106, 12.656], [0.89, 4.223, 11.623], [10.303, 7.266, 6.973], [7.38, 1.557, 10.918], [10.142, 0.188, 7.904], [4.367, 7.405, 7.278], [7.99, 2.86, 10.177], [7.586, 9.566, 8.19], [0.325, 8.695, 6.32], [10.347, 1.604, 8.671], [0.586, 2.57, 6.045], [8.668, 3.613, 11.452], [6.732, 8.081, 6.185], [9.27, 9.245, 10.407], [4.482, 8.214, 9.554], [8.912, 9.536, 22.044], [5.412, 6.813, 22.243], [1.913, 8.288, 23.629], [9.399, 7.785, 19.22], [3.654, 1.892, 24.052], [0.159, 0.451, 22.522], [5.405, 4.284, 22.046], [0.159, 5.7, 22.53], [0.998, 6.291, 13.966], [5.414, 8.287, 23.633], [3.972, 6.948, 16.597], [2.088, 4.928, 18.275], [7.16, 0.449, 22.53], [2.077, 1.395, 16.188], [7.158, 1.889, 24.058], [7.193, 0.383, 20.289], [0.162, 9.583, 23.996], [1.91, 6.813, 22.241], [6.852, 5.653, 20.332], [1.982, 3.884, 20.038], [1.909, 1.564, 22.237], [4.966, 5.47, 18.23], [8.906, 3.036, 23.634], [1.985, 9.55, 19.867], [3.71, 0.032, 20.361], [9.026, 2.443, 18.046], [7.271, 1.377, 18.232], [6.879, 7.424, 17.603], [1.906, 3.035, 23.63], [7.165, 9.583, 24.006], [8.978, 10.508, 18.194], [1.713, 7.126, 17.294], [3.662, 7.143, 24.052], [6.727, 1.854, 16.329], [6.124, 10.109, 18.034], [5.279, 4.241, 19.886], [2.196, 3.37, 16.892], [5.8, 6.097, 16.355], [0.158, 1.888, 24.054], [3.66, 5.7, 22.528], [8.911, 6.814, 22.242], [8.884, 4.153, 17.084], [0.258, 6.416, 18.633], [8.909, 1.566, 22.24], [0.156, 1.099, 17.562], [1.728, 7.591, 19.616], [3.664, 9.585, 24.004], [0.163, 7.141, 24.057], [3.722, 3.023, 20.027], [8.857, 9.582, 19.958], [5.417, 9.534, 22.048], [5.41, 1.562, 22.244], [1.263, 2.535, 18.606], [8.913, 8.287, 23.63], [7.159, 5.699, 22.531], [0.441, 5.344, 20.297], [8.864, 5.402, 18.571], [3.659, 0.45, 22.527], [7.15, 4.331, 24.007], [1.916, 9.534, 22.043], [7.115, 8.328, 20.148], [5.406, 3.037, 23.632], [3.024, 0.331, 13.536], [0.18, 10.437, 20.414], [5.482, 9.582, 19.9], [8.9, 4.286, 22.049], [7.164, 7.139, 24.058], [1.906, 4.284, 22.047], [2.362, 7.055, 15.308], [0.152, 4.331, 24.003], [3.655, 4.334, 24.004], [6.447, 2.901, 19.084], [8.824, 0.358, 14.337], [10.024, 0.671, 15.624], [0.948, 6.072, 11.868], [4.213, 3.053, 16.845], [6.124, 7.724, 15.243], [5.483, 3.102, 15.547], [0.194, 3.307, 16.215], [7.514, 9.952, 15.251], [7.636, 6.818, 19.176], [2.182, 4.864, 15.553], [0.324, 4.919, 14.998], [4.189, 8.231, 19.107], [9.449, 4.28, 13.912], [6.206, 9.13, 16.282], [3.525, 5.602, 20.311], [1.661, 9.003, 15.428], [3.312, 6.689, 18.499], [4.522, 9.925, 15.934], [2.823, 10.379, 15.342], [2.721, 6.52, 11.863], [1.426, 10.183, 18.108], [3.525, 7.899, 13.917], [10.064, 5.778, 16.394], [8.143, 2.022, 13.672], [7.072, 4.427, 16.386], [5.15, 4.843, 14.917]]}, "run_times": ["melt and quench of 2 cells with the learned potential PET-MAD, 64 runs (170 atoms): 3,146 to 6,176 s each on 4 vCPUs (AMD EPYC, Intel Xeon).", "r²SCAN relaxation, 128 runs (170 atoms): 121 to 944 s each on 16 vCPUs (AMD EPYC, Intel Xeon).", "HSE06 single point, 4 runs (170 atoms): 525 to 1,645 s each on 16 vCPUs (AMD EPYC, Intel Xeon)."]}